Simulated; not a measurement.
{"material": "amorphous SiO₂/largely crystalline HfO₂ with an oxide layer of 75% Gd and 25% Be", "family": "dipole layers between amorphous silica and largely crystalline hafnia", "design": {"dopant": "Be", "codopant": "Gd", "share": 75}, "added_cations_1e14_per_cm2": {"Be": 1.81, "Gd": 5.44}, "method": "Learned potentials made this structure. NEP89 quenched the two films, and PET-MAD relaxed them, and then, with every mass set to 25 u, melted the middle of the stack at 5000 K, held it at 3200 K for 4.5 ps, cooled it to 1400 K in 9 ps and then to 100 K, and relaxed it. r²SCAN in VASP at 420 eV (PAW, Γ point, dipole correction) then relaxed it for up to 12 steps, towards 0.12 eV/Å. Atoms tagged 0 stayed where the potentials put them, and those tagged 2 moved as one body. A threshold shift is the vacuum step of a blank, which is the same stack with a layer of HfO₂, less this stack's. The learned potential is poor for open 4f shells, so it melted Y in place of Gd, and only the DFT relaxation tells the two apart. There Gd is trivalent, with its 4f electrons held in the core, so their levels are left out of the gap. Our DFT code has no PAW file of Eu, Gd or Yb with 4f in the core, so VASP calculated these cells. The undoped ones are our DFT code's.", "check_against_measurements": "This method missed its check: for six elements, differences between mean shifts were 0.32 V off, where 0.25 was allowed and predicting no change gives 0.44. That supports a large change's direction, and not its size. The other quantities are unchecked. No measured shift was compared for Be. Measured with Gd alone, in other stacks: about −0.35 V from a cap of unknown dose, though +0.11 V without the gate's silicon overlayer (Caraveo-Frescas et al., Applied Physics Letters, 2012).", "limits": "There is no silicon channel, gate metal or fixed charge, and the layer was put at the interface by hand. The potentials have no explicit long-range electrostatics. PET-MAD's energies favour large dipoles more than r²SCAN's do, so it probably exaggerates differences between layers. The slab's free faces can set its gap. The melt's height is fixed by an assumed volume for each oxide, which the added thickness mostly repeats.", "note": "This is one small glass. Its step scatters from glass to glass by 0.6 to 1.2 V, depending on the layer, so only the mean of many is a prediction. A state's shares are of its weight inside VASP's PAW spheres, and another division would give other shares.", "zero_of_the_shifts": "The blank only adds HfO₂ to HfO₂, which should shift nothing, yet its vacuum step lies 0.26 ± 0.05 V from that of the stack with no layer, for an unknown cause. So the zero of these shifts is unsure by about that much, and those from the blank were mostly more negative than the measured ones.", "threshold_shift_of_all_cells_V": {"mean": -0.339, "standard_error": 0.062, "cells": 125, "mean_from_the_stack_with_no_layer": -0.072}, "r2SCAN": {"vacuum_step_hafnia_less_silica_eV": -1.672, "slab_gap_eV": 4.419, "highest_filled_state_shares": {"O": 0.97, "Si": 0.01, "Hf": 0.0, "Gd": 0.02, "Be": 0.0}, "lowest_empty_state_shares": {"O": 0.14, "Si": 0.0, "Hf": 0.82, "Gd": 0.04, "Be": 0.0}, "threshold_shift_V": 0.21, "largest_force_left_eV_per_angstrom": 0.074, "dopants": {"Be": {"effective_coordination_number": 3.26, "oxygen_bond_angstrom": 1.577, "share_of_its_oxygens_on_Si": 0.29, "share_of_its_oxygens_on_Hf": 0.71}, "Gd": {"effective_coordination_number": 4.71, "oxygen_bond_angstrom": 2.279, "share_of_its_oxygens_on_Si": 0.4, "share_of_its_oxygens_on_Hf": 0.64}}, "Si_O_Si_bridges": 42, "oxygens_on_one_Si": 12, "O_O_bonds": 0}, "structure_from_the_learned_potentials": {"cell_angstrom": [10.5, 10.5, 29.0], "elements": "O Si O O O O O O O O O O O Si Si Si O O Si Si O O O O Si Si O Si Si O Si O Si O O O O Si O Si Si O O O Si O O O O O Si O O O O O O O Si O Si O Si O O Si Si Si Si O O O Hf O O Hf Hf O O O O O O O O O O O O Hf O O O Hf O Hf O O O O O O Hf O Hf O O Hf Hf Hf O O Hf O O O Hf Hf O O O O Hf O Hf Hf O Hf O Hf O Hf O O Hf Hf O O O Hf O O O Hf O O O Gd O O Gd Gd Gd Be O O O O Gd O Be O Gd", "tags": "0110011100010000110011011111000110010011100000101001011000011110001100111112112222211121222111121121222111221121222211221121212211222112221112121111111111111111111", "positions_angstrom": [[9.02, 7.674, 6.112], [8.677, 8.757, 12.309], [4.251, 5.612, 12.712], [6.569, 7.898, 8.722], [5.704, 0.952, 7.764], [0.837, 0.983, 13.576], [0.189, 7.853, 9.789], [2.858, 1.689, 9.682], [7.184, 9.766, 6.174], [5.627, 4.313, 5.546], [6.888, 3.154, 7.431], [1.277, 3.036, 11.242], [9.786, 10.264, 6.072], [10.114, 6.482, 6.45], [3.222, 9.884, 6.392], [6.782, 3.162, 5.802], [10.284, 9.173, 12.084], [5.37, 7.304, 14.346], [4.653, 4.762, 6.812], [9.652, 3.538, 6.087], [5.52, 5.898, 10.35], [2.023, 7.647, 11.238], [3.261, 10.345, 7.944], [5.896, 2.405, 9.799], [5.0, 4.839, 11.483], [1.51, 6.86, 9.808], [1.647, 10.06, 10.294], [0.859, 8.819, 10.932], [9.175, 4.836, 8.709], [6.327, 1.685, 5.312], [5.993, 0.391, 6.24], [7.248, 0.009, 9.714], [2.377, 1.316, 13.793], [0.166, 2.249, 5.945], [3.303, 5.57, 6.387], [0.32, 5.22, 12.402], [5.41, 5.811, 7.778], [2.508, 6.942, 6.804], [5.206, 0.234, 11.251], [6.894, 2.815, 12.898], [7.653, 8.981, 9.393], [2.224, 7.022, 8.397], [3.272, 8.268, 6.312], [9.987, 6.098, 8.042], [8.67, 9.215, 6.603], [1.891, 0.118, 5.771], [8.103, 8.336, 10.834], [4.352, 3.371, 7.648], [7.366, 1.762, 11.727], [10.084, 5.055, 5.64], [0.534, 0.724, 6.474], [9.67, 4.307, 10.148], [1.067, 7.062, 6.093], [3.142, 1.717, 12.413], [6.297, 4.127, 12.152], [8.748, 9.251, 8.224], [8.274, 3.358, 5.231], [9.363, 3.619, 7.67], [5.638, 2.512, 8.237], [3.88, 3.785, 10.936], [6.397, 1.054, 10.594], [3.24, 5.644, 15.078], [0.515, 4.446, 11.036], [4.597, 10.316, 5.672], [0.81, 0.624, 8.104], [6.348, 6.304, 8.978], [2.818, 2.559, 11.051], [4.672, 5.858, 14.29], [2.168, 0.381, 8.994], [7.698, 5.417, 8.973], [8.718, 7.549, 13.418], [1.517, 5.296, 10.067], [3.606, 7.929, 18.385], [5.727, 4.06, 17.641], [8.005, 0.728, 18.581], [2.016, 0.859, 23.337], [1.98, 10.425, 19.645], [0.38, 8.953, 20.142], [3.765, 7.257, 23.768], [3.765, 10.064, 23.709], [7.264, 10.066, 23.717], [7.267, 2.008, 23.767], [3.766, 4.815, 23.714], [5.745, 9.572, 18.119], [7.231, 3.552, 20.114], [7.553, 5.993, 19.305], [9.006, 4.862, 21.761], [3.684, 9.053, 20.088], [9.015, 7.583, 21.953], [9.015, 0.861, 23.339], [5.514, 10.11, 21.755], [3.789, 4.103, 19.917], [10.404, 5.791, 18.799], [3.951, 10.318, 16.346], [0.146, 0.754, 18.96], [2.016, 6.109, 23.341], [8.882, 9.637, 15.516], [8.674, 8.747, 17.982], [9.005, 10.11, 21.755], [5.173, 6.731, 18.87], [7.264, 4.817, 23.722], [5.515, 4.861, 21.76], [5.517, 0.86, 23.341], [7.878, 9.991, 12.982], [9.168, 9.821, 19.626], [3.372, 1.251, 19.809], [3.766, 2.005, 23.767], [0.266, 3.446, 22.241], [10.465, 5.301, 16.828], [1.886, 4.77, 19.462], [2.013, 4.857, 21.759], [6.943, 7.862, 16.447], [3.768, 8.695, 22.238], [2.017, 2.331, 21.949], [5.516, 7.582, 21.955], [2.013, 10.106, 21.754], [6.945, 7.734, 18.563], [9.016, 4.634, 19.678], [0.264, 10.065, 23.707], [0.267, 7.257, 23.767], [2.37, 6.548, 18.792], [1.788, 4.102, 17.566], [0.266, 8.694, 22.237], [3.334, 0.106, 14.421], [7.266, 3.451, 22.244], [9.545, 1.822, 17.62], [7.267, 7.259, 23.769], [3.766, 3.446, 22.241], [0.255, 3.605, 20.146], [7.374, 10.159, 16.78], [0.268, 2.006, 23.766], [9.014, 6.112, 23.344], [5.518, 2.333, 21.955], [7.344, 8.894, 20.169], [8.773, 7.594, 15.373], [5.517, 6.11, 23.345], [9.016, 2.334, 21.953], [0.265, 4.816, 23.712], [2.586, 9.748, 17.819], [5.671, 4.779, 19.463], [0.596, 4.364, 15.166], [2.016, 7.58, 21.951], [8.568, 5.65, 16.103], [7.265, 8.7, 22.241], [7.98, 1.552, 16.203], [5.527, 4.647, 14.987], [9.092, 3.728, 17.76], [5.518, 0.01, 13.306], [0.223, 7.001, 15.7], [4.156, 8.195, 16.475], [3.824, 3.637, 16.425], [7.302, 3.819, 15.904], [9.287, 1.006, 14.196], [1.038, 2.914, 15.359], [8.182, 3.063, 13.87], [4.452, 1.558, 17.015], [5.842, 2.022, 13.852], [2.487, 2.528, 14.917], [5.294, 0.495, 19.709], [0.09, 1.869, 15.985], [5.522, 8.097, 15.654], [5.801, 9.889, 15.459], [1.389, 6.022, 13.981]]}, "structure_after_r2SCAN": {"cell_angstrom": [10.5, 10.5, 29.0], "elements": "O Si O O O O O O O O O O O Si Si Si O O Si Si O O O O Si Si O Si Si O Si O Si O O O O Si O Si Si O O O Si O O O O O Si O O O O O O O Si O Si O Si O O Si Si Si Si O O O Hf O O Hf Hf O O O O O O O O O O O O Hf O O O Hf O Hf O O O O O O Hf O Hf O O Hf Hf Hf O O Hf O O O Hf Hf O O O O Hf O Hf Hf O Hf O Hf O Hf O O Hf Hf O O O Hf O O O Hf O O O Gd O O Gd Gd Gd Be O O O O Gd O Be O Gd", "tags": "0110011100010000110011011111000110010011100000101001011000011110001100111112112222211121222111121121222111221121222211221121212211222112221112121111111111111111111", "positions_angstrom": [[9.02, 7.674, 6.112], [8.622, 8.766, 12.292], [4.265, 5.75, 12.658], [6.569, 7.898, 8.722], [5.704, 0.952, 7.764], [0.769, 1.014, 13.569], [0.18, 7.888, 9.745], [2.856, 1.695, 9.678], [7.184, 9.766, 6.174], [5.627, 4.313, 5.546], [6.888, 3.154, 7.431], [1.278, 3.049, 11.244], [9.786, 10.264, 6.072], [10.114, 6.482, 6.45], [3.222, 9.884, 6.392], [6.782, 3.162, 5.802], [10.217, 9.224, 12.034], [5.325, 7.464, 14.347], [4.653, 4.762, 6.812], [9.652, 3.538, 6.087], [5.504, 5.914, 10.333], [1.947, 7.66, 11.274], [3.261, 10.345, 7.944], [5.956, 2.443, 9.789], [4.973, 4.882, 11.472], [1.488, 6.878, 9.8], [1.658, 10.06, 10.297], [0.812, 8.849, 10.911], [9.175, 4.836, 8.709], [6.327, 1.685, 5.312], [5.993, 0.391, 6.24], [7.34, 0.032, 9.729], [2.302, 1.376, 13.796], [0.166, 2.249, 5.945], [3.303, 5.57, 6.387], [0.273, 5.213, 12.407], [5.41, 5.811, 7.778], [2.508, 6.942, 6.804], [5.282, 0.312, 11.19], [6.881, 2.849, 12.853], [7.653, 8.982, 9.388], [2.224, 7.022, 8.397], [3.272, 8.268, 6.312], [9.987, 6.098, 8.042], [8.67, 9.215, 6.603], [1.891, 0.118, 5.771], [8.07, 8.295, 10.826], [4.352, 3.371, 7.648], [7.503, 1.857, 11.686], [10.084, 5.055, 5.64], [0.534, 0.724, 6.474], [9.668, 4.299, 10.144], [1.067, 7.062, 6.093], [3.108, 1.67, 12.401], [6.246, 4.15, 12.143], [8.748, 9.251, 8.224], [8.274, 3.358, 5.231], [9.363, 3.619, 7.67], [5.638, 2.512, 8.237], [3.855, 3.802, 10.973], [6.512, 1.113, 10.586], [3.166, 5.832, 14.992], [0.5, 4.448, 11.043], [4.597, 10.316, 5.672], [0.81, 0.624, 8.104], [6.348, 6.304, 8.978], [2.814, 2.556, 11.053], [4.615, 6.01, 14.245], [2.168, 0.381, 8.994], [7.698, 5.417, 8.973], [8.748, 7.598, 13.443], [1.493, 5.321, 10.083], [3.594, 8.16, 18.438], [5.66, 4.281, 17.657], [7.962, 0.954, 18.571], [2.003, 1.172, 23.319], [1.941, 10.67, 19.621], [0.35, 9.244, 20.142], [3.752, 7.57, 23.751], [3.752, 10.378, 23.692], [7.251, 10.379, 23.699], [7.254, 2.321, 23.75], [3.753, 5.128, 23.697], [5.702, 9.769, 18.113], [7.214, 3.823, 20.112], [7.546, 6.218, 19.25], [8.993, 5.175, 21.743], [3.659, 9.346, 20.088], [9.002, 7.896, 21.935], [9.002, 1.174, 23.322], [5.501, 10.423, 21.738], [3.779, 4.357, 19.953], [10.386, 6.009, 18.763], [3.936, 10.459, 16.366], [0.115, 0.977, 18.889], [2.003, 6.422, 23.324], [8.795, 9.783, 15.483], [8.63, 8.994, 17.979], [8.992, 10.423, 21.737], [5.157, 6.977, 18.929], [7.251, 5.13, 23.705], [5.502, 5.174, 21.742], [5.504, 1.173, 23.323], [7.767, 9.974, 12.929], [9.13, 10.076, 19.608], [3.284, 1.531, 19.749], [3.753, 2.318, 23.749], [0.254, 3.759, 22.223], [10.462, 5.484, 16.817], [1.877, 5.015, 19.479], [2.001, 5.17, 21.741], [6.916, 8.008, 16.475], [3.755, 9.008, 22.22], [2.004, 2.644, 21.932], [5.503, 7.895, 21.938], [2.0, 10.419, 21.736], [6.916, 7.964, 18.587], [9.002, 4.871, 19.658], [0.251, 10.378, 23.689], [0.254, 7.57, 23.749], [2.352, 6.811, 18.894], [1.8, 4.359, 17.586], [0.254, 9.007, 22.219], [3.234, 0.176, 14.479], [7.253, 3.764, 22.226], [9.488, 2.008, 17.56], [7.254, 7.572, 23.752], [3.754, 3.759, 22.223], [0.246, 3.887, 20.158], [7.32, 10.335, 16.766], [0.255, 2.319, 23.748], [9.002, 6.425, 23.326], [5.505, 2.646, 21.937], [7.342, 9.133, 20.166], [8.735, 7.748, 15.396], [5.504, 6.424, 23.327], [9.003, 2.647, 21.935], [0.252, 5.129, 23.694], [2.567, 9.947, 17.824], [5.651, 5.033, 19.458], [0.599, 4.569, 15.163], [2.003, 7.893, 21.934], [8.551, 5.814, 16.1], [7.252, 9.013, 22.223], [7.92, 1.704, 16.185], [5.443, 4.779, 14.951], [9.108, 3.912, 17.77], [5.363, -0.092, 13.243], [0.168, 7.197, 15.725], [4.141, 8.346, 16.52], [3.755, 3.809, 16.417], [7.268, 4.009, 15.886], [9.166, 1.108, 14.107], [0.966, 3.094, 15.264], [8.108, 3.202, 13.868], [4.436, 1.705, 17.023], [5.856, 1.941, 13.72], [2.408, 2.647, 14.852], [5.259, 0.821, 19.651], [-0.012, 2.098, 15.905], [5.49, 8.237, 15.684], [5.763, 10.026, 15.475], [1.287, 6.27, 13.906]]}, "run_times": ["melt and quench of 2 cells with the learned potential PET-MAD, 64 runs (163 atoms): 2,070 to 7,181 s each on 4 vCPUs (AMD EPYC, Intel Xeon).", "r²SCAN relaxation in VASP, 127 runs (163 atoms): 736 to 7,932 s each on 16 vCPUs (AMD EPYC, Intel Xeon).", "HSE06 single point in VASP, 4 runs (163 atoms): 1,262 to 3,246 s each on 16 vCPUs (AMD EPYC)."]}